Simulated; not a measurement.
{"material": "amorphous Si₄₂C₄₁H₁₇ at 1.916 g/cm³", "nominal_atomic_percent": {"C": 41.0, "H": 17.0, "Si": 42.0}, "how_its_cells_were_made": "Learned potentials (NEPs) cooled 6 melts of about 117 atoms (starting temperature 3200 to 3600 K) at 7 to 120 K/ps, at the stated density. Of several coolings of each, the amorphous one of lowest energy was annealed by the learned potential PET-MAD. The amorphous ones were 6 from the NEP fitted to PBEsol. VASP, in r²SCAN+rVV10 without spin, then relaxed each glass's atoms at 0 K. Springs hindered gas molecules from forming while it was hot. The density is an input. So fast a quench leaves far more dangling bonds than a real film has, and the composition may really crystallise or unmix.", "cell": "Number 4 of 6. One cell's values scatter about the glass's.", "atoms_in_the_cell": {"C": 48, "H": 20, "Si": 49}, "structure": {"method": "A learned potential's quench, last relaxed in r²SCAN+rVV10 by our DFT code.", "cubic_cell_side_angstrom": 11.958, "positions_angstrom": {"C": [[3.98, 11.2, 3.08], [1.18, 6.07, 6.95], [8.74, 4.2, 8.49], [0.48, 4.0, 2.71], [8.3, 8.38, 5.78], [6.23, 7.18, 3.98], [7.99, 1.17, 4.43], [11.59, 3.34, 7.32], [9.88, 8.82, 3.04], [7.74, 7.48, 1.47], [2.54, 5.48, 3.96], [10.07, 8.01, 11.22], [7.06, 10.0, 3.47], [7.18, 11.4, 6.34], [9.07, 3.55, 5.51], [8.67, 5.07, 11.52], [3.08, 3.58, 6.11], [5.09, 7.65, 2.97], [5.07, 9.41, 5.6], [6.33, 2.08, 2.31], [9.09, 6.05, 3.95], [10.21, 6.05, 6.6], [6.52, 5.11, 1.92], [11.21, 1.4, 5.44], [0.04, 7.18, 4.02], [11.66, 8.14, 8.67], [6.35, 9.09, 8.11], [7.21, 5.71, 6.5], [11.38, 8.73, 5.96], [9.22, 3.49, 2.28], [11.68, 4.15, 4.19], [2.16, 2.64, 5.69], [11.14, 5.6, 9.52], [2.48, 8.96, 7.57], [4.09, 6.61, 5.87], [2.61, 8.66, 4.6], [10.65, 6.11, 1.47], [8.6, 7.29, 8.72], [9.84, 10.9, 4.69], [9.28, 9.94, 8.32], [5.79, 4.25, 4.68], [11.93, 11.31, 7.24], [2.71, 11.37, 5.93], [0.51, 10.7, 3.85], [9.2, 1.26, 7.48], [3.84, 2.93, 2.62], [4.81, 1.4, 4.98], [6.54, 2.61, 6.86]], "H": [[7.75, 9.31, 10.65], [6.36, 9.39, 9.15], [2.31, 11.51, 8.69], [7.38, 2.04, 9.55], [10.26, 3.05, 10.4], [5.14, 7.0, 0.08], [0.85, 7.33, 11.2], [11.32, 3.67, 0.18], [8.45, 10.14, 1.09], [1.67, 4.3, 9.05], [5.71, 8.2, 8.04], [11.58, 6.5, 1.03], [1.68, 0.33, 1.84], [4.8, 11.35, 7.67], [6.36, 5.6, 9.16], [10.54, 11.29, 1.82], [6.1, 2.12, 1.23], [7.41, 11.77, 8.98], [8.71, 0.75, 1.83], [10.42, 8.76, 11.94]], "Si": [[8.92, 8.73, 9.93], [5.74, 10.44, 6.99], [5.55, 3.75, 2.88], [9.94, 4.23, 7.02], [8.14, 1.82, 2.69], [9.74, 4.29, 3.97], [9.72, 4.41, 10.12], [0.26, 2.95, 5.55], [1.31, 7.72, 7.87], [11.11, 1.3, 7.37], [7.28, 3.96, 5.81], [0.47, 4.75, 8.29], [5.92, 6.86, 1.34], [3.5, 7.11, 4.01], [9.81, 9.09, 4.96], [2.68, 5.41, 5.91], [9.18, 6.69, 0.34], [6.71, 8.73, 4.85], [8.36, 11.57, 7.84], [7.89, 2.52, 8.24], [5.23, 9.79, 3.04], [7.57, 6.35, 2.99], [8.09, 8.67, 7.59], [10.75, 10.5, 3.06], [10.42, 7.07, 3.05], [2.94, 0.99, 5.17], [4.72, 1.3, 3.1], [1.91, 10.8, 7.43], [11.58, 7.26, 10.36], [11.51, 11.56, 5.34], [0.76, 5.6, 3.65], [3.56, 10.29, 4.8], [11.67, 6.86, 5.87], [3.61, 8.33, 6.26], [8.04, 4.4, 1.07], [9.35, 1.73, 5.58], [5.73, 5.99, 5.37], [8.03, 11.29, 4.62], [4.9, 3.05, 5.84], [8.67, 6.55, 5.7], [6.53, 1.11, 5.71], [10.33, 6.78, 8.29], [2.4, 3.84, 2.98], [11.05, 9.67, 7.67], [8.23, 9.15, 2.18], [0.78, 8.92, 4.54], [7.6, 5.71, 8.35], [10.96, 4.17, 1.52], [2.04, 11.78, 3.2]]}}, "density": {"method": "It's an input.", "g_per_cm3": 1.92}, "pressure": {"method": "The static pressure at that density, in r²SCAN+rVV10 by our DFT code.", "known_error": "It was within 1.5 GPa of VASP's in 19 films. It depends on the quench, and isn't a prediction of a deposited film's stress.", "gpa": -2.6}, "thermal_conductivity": {"method": "Calculated by the harmonic theory of Allen and Feldman, in r²SCAN+rVV10 without spin, by our plane-wave PAW DFT code. That relaxed the cell's atoms again at its volume, to 0.003 eV/Å, and found its force constants by perturbation theory, at 500 eV and the k-point (¼, ¼, ¼). They were interpolated to 4×4×4 wavevectors. The long-ranged forces of the Born charges are left out in this cell, and the levels there are smeared by 0.05 eV. A mode's diffusivity sums its couplings to the others by the heat flux, and we gave that sum's delta function a Gaussian's standard deviation of 1.7 meV, which is four spacings of the lower half of the modes. The modes have Bose–Einstein statistics, and the structure is frozen at every temperature. Anharmonicity, the long free paths of sound waves, any electrons' heat and a film's interfaces are left out.", "known_error": "It failed its check, and can read far too low. For 17 films of silicon nitride, silicon and carbon at room temperature, it gave a median 0.7 of the measured value, and 0.4 to 1.0 for eight in ten. It told them apart no better than one constant does. Hydrogenated silicon came out at a third of the measured value, and a bulk diamond-like carbon at under a tenth. Three carbon films read 0.8 to 1.5 at room temperature, and 0.4 to 0.9 at 100 K.", "cautions": ["Some of these results are doubtful; see the notes after them."], "at_300_k_w_per_m_k": 0.744, "along_x_y_and_z_at_300_k_w_per_m_k": [0.942, 0.935, 0.354], "by_temperature_w_per_m_k": {"100 K": 0.315, "150 K": 0.477, "200 K": 0.596, "250 K": 0.682, "300 K": 0.744, "400 K": 0.824, "500 K": 0.87, "600 K": 0.898}, "notes_on_the_results": {"cautions": ["In this cell, halving or doubling the Gaussian changes the value at 100 K by 22%.", "Its response to a field was very uneven, or off by over 10% by the program's estimate, so it was run again without the field."]}}, "notes_on_the_results": {"remarks": ["The cells that count have small voids, as 4% of their volume lies over 2.5 Å from any atom."]}, "run_times": ["r²SCAN+rVV10 relaxation, perturbation theory with a field and Allen–Feldman sums in our DFT code (117 atoms): 1,540 s on 16 vCPUs (AMD EPYC).", "r²SCAN+rVV10 relaxation, perturbation theory and Allen–Feldman sums in our DFT code (117 atoms): 1,358 s on 16 vCPUs (AMD EPYC)."]}